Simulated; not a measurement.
{"formula": "BaBe2SnCl8", "space_group": "R-3", "property": "Mössbauer parameters", "of": {"nucleus": "119Sn"}, "method": {"name": "r²SCAN+rVV10", "program": "dft", "known_error": "In our tests its isomer shifts missed 27 measured ones by 0.12 mm/s on average, and its splittings were typically a quarter off, and too large for tin(II)."}, "notes": ["The parameters are for atoms at rest. Velocities are for the γ ray of 23.87 keV. The splitting has the sign of eQVzz, for the excited level's tabulated quadrupole moment Q of −132 mb (Stone, IAEA, INDC(NDS)-0833, 2021).", "The isomer shift is against CaSnO₃ or SnO₂, from the density at the nucleus by a straight line that is fitted to the measured shifts of 27 sites. How well it ranks similar crystals hasn't been tested.", "Spin–orbit coupling is left out, which can move the gradients at and beside Sn. In our tests it moved some heavy elements' by next to nothing, and Bi's in Bi₂Se₃ by over half.", "The remaining notes are on the crystal's structure and ground state.", "The gap of a halide in r²SCAN+rVV10 is typically 25 to 35% too narrow, by our tests.", "With spin–orbit coupling a gap in r²SCAN+rVV10 is usually too narrow, so it needn't be nearer the real one than the gap without."], "structure": {"cell": {"a": 6.132, "c": 26.258}, "sites": [["Ba", "3a", 0, 0, 0], ["Be", "6c", 0, 0, 0.2555], ["Sn", "3b", 0, 0, 0.5], ["Cl", "6c", 0, 0, 0.3317], ["Cl", "18f", 0.0031, 0.3762, 0.4359]], "relaxed_in": "r²SCAN+rVV10", "starting_structure": "a calculated one from the Alexandria database"}, "values": {"sites": {"Sn": {"isomer_shift_mm_per_s": 4.41, "quadrupole_splitting_mm_per_s": 0.12, "Vzz_1e21_V_per_m2": -1.43, "asymmetry": 0, "Vzz_axis": "along c"}}}, "ground_state": {"method": "r²SCAN+rVV10", "program": "dft", "energy_above_hull_meV_per_atom": 22, "magnetic_order": "none"}, "notes_on_the_results": {"notes": ["By Löwdin's projections, Sn's valence shell holds 1.94 s and 1.23 p electrons, of which the p orbital along the axis of Vzz holds 0.43 electrons, and the two across it 0.40 each on average. These counts move charge from anions to cations, so they compare only between sites with like neighbours, and to about 0.03 electron. In our tests an imbalance of under 0.2 electron followed the gradient poorly. In a few test crystals an s electron was worth about +3.6 mm/s of shift, and a p electron −0.4."]}, "run_times": {"this_property": ["r²SCAN+rVV10 single point with electric field gradients (12 atoms, 196 k-points): 10 s on 16 vCPUs (Intel Xeon).", "r²SCAN+rVV10 single point (12 atoms, 196 k-points): 11 s on 16 vCPUs (Intel Xeon).", "Together these used 5.6 vCPU-minutes."]}}